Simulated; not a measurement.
{"reaction": "Hf(MeCp)2Me(OMe) + H2O → Hf(MeCp)2Me(OH) + MeOH", "what": "Exchange of OMe in methoxo(methyl)bis(methylcyclopentadienyl)hafnium with H2O, in the gas", "ligands": {"MeCp": "methylcyclopentadienyl", "Me": "methyl", "OMe": "methoxo", "OH": "hydroxo"}, "about": "Each species is calculated as one uncharged molecule in vacuum, in its lowest form found, whatever its form in a real solid, liquid or vapour. Molecules are chosen to fill series, and some have never been made.", "series": ["Exchange of OMe in Hf(MeCp)2Me(OMe) with a co-reactant, in the gas"], "method": {"program": "The DFT code, in Gaussian basis sets, with all electrons and scalar relativity (X2C).", "structures": "Shapes, conformers and spins were searched with the learned potential OrbMol-v2. The lowest few of each spin were then relaxed in PBE0-D3(BJ), which also gave the harmonic vibrations. That used x2c-TZVPPall on C and H, and the energies' basis on other atoms.", "energies": "Single points on those structures, each with a search for lower electronic states, in x2c-TZVPPall (quadruple zeta from K on) with added diffuse functions, and with no counterpoise correction. Open shells are unrestricted, and so is a singlet where that lowers it. Each species has the spin that is lowest in ωB97M-V, which is the main method. ωB97M(2) is a double hybrid.", "CCSD(T)": "On restricted Hartree–Fock orbitals, in x2c-TZVPPall, plus MP2's change on going to x2c-QZVPPall with added diffuse functions. Hf to Hg instead have cc-pwCVTZ-PP and cc-pwCVQZ-PP, with core potentials. The valence is correlated, with any shells just under it, and the rest is frozen. It isn't extrapolated to a complete basis.", "thermal_terms": "An ideal gas at 1 bar, of rigid rotors with PBE0-D3(BJ)'s unscaled harmonic vibrations. The entropy of modes under about 100 cm⁻¹ is damped by Grimme's formula. Only one conformer counts, so entropies and free energies of floppy molecules are rough. All the methods share these terms, and the spin–orbit shift.", "charges_and_bond_orders": "Intrinsic charges and spin populations come from the DFT code's own form of intrinsic atomic orbitals, and bond orders are Wiberg–Mayer indices in similar orbitals.", "spin_orbit_coupling": "Its shift is that of self-consistent two-component PBE0, in a triple-zeta basis with spin–orbit core potentials on heavy atoms. A light degenerate radical has its first-order lowering instead, and a free F, Cl or Br atom has its hydride's shift plus that lowering (an atom's from the DFT code's built-in PBE atom)."}, "check_against_measurements": "This reaction counts as unchecked, as the check had too few cases like it. On 30 measured exchange enthalpies (nearly all the mean, per ligand, of replacing all of a centre's halides, methyls or hydrides with HF or water), ωB97M-V is off by a mean of 5 kJ/mol (11%), and passes the marks that were set beforehand.", "check_of_the_search": "Of 139 random reactions that were searched again, with 2.5 times the effort and other random starts, 0 of 263 species and 2 of 32 saddles came out over 4 kJ/mol lower. The largest fall in a barrier was 41 kJ/mol (13%). The reaction enthalpies moved by a mean of 0.1 kJ/mol (0.04%). That leaves out 1 whose repeat hadn't ended.", "products_less_reactants": {"enthalpy_at_298_K_kJ_per_mol": {"ωB97M-V": 9.5, "PBE0-D3(BJ)": 10.8, "r²SCAN-D4": 9.3, "ωB97M(2)": 10.7, "CCSD(T)": 13.4}, "agreement": "The 5 values agree on its sign. They span 4 kJ/mol, or 42% of ωB97M-V's.", "its_parts_kJ_per_mol": {"ωB97M-V electronic energy": 8.8, "spin–orbit shift": 0.0, "PBE0-D3(BJ) zero-point energy": 4.2, "heating to 298 K": -3.4}, "PBE0-D3(BJ)_entropy_at_298_K_J_per_mol_K": 15, "ωB97M-V_Gibbs_energy_at_1_bar_kJ_per_mol": {"298 K": 5, "500 K": 1, "700 K": -4}, "D3(BJ)_dispersion's_part_of_PBE0's_value_kJ_per_mol": 7.1}, "barrier": {"path": "One step, in the reactant's spin, in which one molecule of the co-reactant binds to the centre, and passes a hydrogen to the leaving ligand's donor atom. No other mechanism was searched, and one may be faster. Any complex of the two reactants isn't calculated here. Where a Lewis acid meets a base such as NH3 or H2O, the barrier from their complex can be higher by 100 kJ/mol or more.", "search": "It's the lowest found in 32 tries with the learned potential OrbMol-v2, refined in PBE0-D3(BJ). Only the potential's own saddle, which lies close by, was followed downhill to both sides.", "check_against_measurements": "This kind of step is unchecked, as the check had no such case. A check on 9 measured activation energies (of β-hydride elimination from alkyls of B, Al and Ga, and of the decay of SiH4, Si2H6 and GeH4) missed its marks, as only 5 gave a saddle in PBE0. With ωB97M-V added for such saddles, 9 of the same cases give one, and ωB97M-V is off by a mean of 10 kJ/mol (6.3%), and most on Si2H6, whose saddle lies under its products. Its changes between like molecules are 83% off, and too few are clear for a verdict.", "from_the_separate_reactants_to_the_saddle_without_tunnelling": {"enthalpy_at_298_K_kJ_per_mol": {"ωB97M-V": 20.1, "PBE0-D3(BJ)": 20.0, "r²SCAN-D4": 15.4, "ωB97M(2)": 20.1, "CCSD(T)": 22.5}, "agreement": "The 5 values agree on its sign. They span 7 kJ/mol, or 35% of ωB97M-V's.", "its_parts_kJ_per_mol": {"ωB97M-V electronic energy": 23.3, "spin–orbit shift": 0.3, "PBE0-D3(BJ) zero-point energy": 3.4, "heating to 298 K": -7.0}, "PBE0-D3(BJ)_entropy_at_298_K_J_per_mol_K": -173, "ωB97M-V_Gibbs_energy_at_1_bar_kJ_per_mol": {"298 K": 72, "500 K": 107, "700 K": 142}, "D3(BJ)_dispersion's_part_of_PBE0's_value_kJ_per_mol": -13.6}, "saddle_in_PBE0-D3(BJ)": {"imaginary_wavenumber_cm⁻¹": 581, "breaking": [{"bond": "O–H", "length_Å": 1.218, "order": 0.39}, {"bond": "Hf–O", "length_Å": 2.201, "order": 0.47}], "forming": [{"bond": "O–H", "length_Å": 1.162, "order": 0.43}, {"bond": "Hf–O", "length_Å": 2.286, "order": 0.42}], "moving_hydrogen's_intrinsic_charge_e": 0.37, "centre's_intrinsic_charge_e": 1.35, "atoms_Å": "Hf 0.000 0.000 0.000; C 2.315 -0.846 -0.333; C 1.660 -1.944 0.276; C 1.998 -2.560 1.587; C 0.663 -2.376 -0.614; C 0.730 -1.593 -1.791; C 1.765 -0.662 -1.625; H 3.123 -0.281 0.105; H 1.144 -3.094 2.006; H 2.309 -1.807 2.308; H 2.809 -3.282 1.461; H -0.043 -3.171 -0.426; H 0.092 -1.693 -2.653; H 2.074 0.075 -2.349; C 0.612 2.397 0.611; C -0.804 2.333 0.630; C -1.694 2.541 1.809; C -1.216 2.089 -0.694; C -0.073 1.984 -1.516; C 1.060 2.193 -0.703; H 1.250 2.579 1.464; H -1.196 2.276 2.743; H -2.595 1.932 1.735; H -1.998 3.588 1.887; H -2.236 1.979 -1.021; H -0.074 1.784 -2.576; H 2.090 2.181 -1.022; C -1.891 -0.634 -1.141; H -2.017 -1.722 -1.162; H -1.896 -0.298 -2.184; H -2.788 -0.219 -0.668; C -2.121 -1.950 1.744; O -1.318 -0.821 1.560; H -1.536 -2.876 1.696; H -2.887 -1.991 0.968; H -2.617 -1.906 2.718; O 0.685 -0.007 2.181; H -0.409 -0.540 2.226; H 0.695 0.830 2.640"}}, "rates": {"method": "Transition-state theory for this one path, with no tunnelling or recrossing, for a free precursor molecule in 100 Pa of the co-reactant. It's capped where the step or its reverse would outrun the collisions of hard spheres 5 Å across. Where the two bind by over about 90 kJ/mol, most of the precursor can be held as their complex, and reacts more slowly than this. It's the forward rate alone, in the high-pressure limit, so a small molecule at a reactor's pressure can be far slower, and a surface far faster. The rates aren't checked against measurements, and an error of 10 kJ/mol changes one 8-fold at 300 °C. The methods share their entropies, whose error can be tenfold too, and isn't in the spread.", "200 °C": {"log10_of_the_rate_per_s": {"ωB97M-V": -1.3, "PBE0-D3(BJ)": -1.3, "r²SCAN-D4": -0.8, "ωB97M(2)": -1.3, "CCSD(T)": -1.6}, "spread_across_methods_in_powers_of_ten": 0.8, "in_ωB97M-V": {"set_by": "the saddle", "ΔH_kJ_per_mol": 20, "log10_of_the_prefactor_of_exp(−ΔH/RT)_per_s": 0.9}}, "300 °C": {"log10_of_the_rate_per_s": {"ωB97M-V": -0.8, "PBE0-D3(BJ)": -0.8, "r²SCAN-D4": -0.4, "ωB97M(2)": -0.8, "CCSD(T)": -1.1}, "spread_across_methods_in_powers_of_ten": 0.6, "in_ωB97M-V": {"set_by": "the saddle", "ΔH_kJ_per_mol": 20, "log10_of_the_prefactor_of_exp(−ΔH/RT)_per_s": 1.0}}, "400 °C": {"log10_of_the_rate_per_s": {"ωB97M-V": -0.5, "PBE0-D3(BJ)": -0.5, "r²SCAN-D4": -0.1, "ωB97M(2)": -0.5, "CCSD(T)": -0.7}, "spread_across_methods_in_powers_of_ten": 0.5, "in_ωB97M-V": {"set_by": "the saddle", "ΔH_kJ_per_mol": 21, "log10_of_the_prefactor_of_exp(−ΔH/RT)_per_s": 1.1}}}, "species": [{"species": "Hf(MeCp)2Me(OMe)", "name": "methoxo(methyl)bis(methylcyclopentadienyl)hafnium", "formula": "C14H20HfO", "spin": "singlet", "starts_relaxed": {"by the learned potential": 32, "by DFT, until clearly higher": 2}, "in_PBE0-D3(BJ)": {"bonds_to_the_centre": [{"ligand": "MeCp", "count": 1, "binds": "by 5 of its 5 possible donor atoms", "distances_Å": {"Hf–C": [2.508, 2.51, 2.52, 2.522, 2.525]}, "sum_of_those_bonds'_orders": 1.16, "ligand's_intrinsic_charge_e": -0.29}, {"ligand": "MeCp", "count": 1, "binds": "by 5 of its 5 possible donor atoms", "distances_Å": {"Hf–C": [2.5, 2.523, 2.529, 2.535, 2.554]}, "sum_of_those_bonds'_orders": 1.14, "ligand's_intrinsic_charge_e": -0.3}, {"ligand": "Me", "count": 1, "distances_Å": {"Hf–C": 2.26}, "bond_order": 0.82, "relaxed_force_constant_N_per_m": 170, "ligand's_intrinsic_charge_e": -0.39}, {"ligand": "OMe", "count": 1, "distances_Å": {"Hf–O": 1.934}, "bond_order": 0.99, "relaxed_force_constant_N_per_m": 313, "ligand's_intrinsic_charge_e": -0.36}], "angles_degrees": {"C–Hf–MeCp": [104, 105], "C–Hf–O": [97], "MeCp–Hf–MeCp": [130], "MeCp–Hf–O": [107, 109]}, "centre's_charge_e": {"intrinsic": 1.33, "Bader": 2.29}, "dipole_moment_D": 2.04, "highest_filled_level_eV": -6.29, "orbital_gap_eV": 6.01, "zero_point_energy_kJ_per_mol": 790.4, "entropy_at_298_K_J_per_mol_K": 582, "strongest_harmonic_infrared_bands_[cm⁻¹,km/mol]": [[811, 141], [822, 84], [1224, 367], [2979, 123], [3051, 102]], "atoms_Å": "Hf 0.000 0.000 0.000; C 2.431 -0.615 0.109; C 1.762 -1.563 0.911; C 1.928 -1.745 2.382; C 0.950 -2.336 0.046; C 1.121 -1.867 -1.270; C 2.034 -0.794 -1.234; H 3.131 0.123 0.471; H 0.998 -2.056 2.857; H 2.259 -0.822 2.861; H 2.678 -2.512 2.593; H 0.292 -3.135 0.352; H 0.623 -2.244 -2.148; H 2.366 -0.215 -2.081; C 0.967 2.083 0.989; C -0.403 2.140 1.335; C -0.972 2.070 2.710; C -1.127 2.266 0.137; C -0.213 2.337 -0.942; C 1.083 2.240 -0.415; H 1.783 1.994 1.690; H -0.298 1.550 3.392; H -1.924 1.540 2.711; H -1.139 3.074 3.108; H -2.204 2.282 0.055; H -0.473 2.430 -1.985; H 2.003 2.256 -0.978; C -1.355 -0.337 -1.777; H -1.679 -1.383 -1.809; H -0.898 -0.114 -2.747; H -2.256 0.278 -1.695; C -1.746 -1.641 2.180; O -1.209 -0.683 1.346; H -1.254 -2.616 2.062; H -2.812 -1.782 1.966; H -1.654 -1.343 3.232"}}, {"species": "H2O", "name": "water", "formula": "H2O", "smiles": "O", "spin": "singlet"}, {"species": "Hf(MeCp)2Me(OH)", "name": "hydroxo(methyl)bis(methylcyclopentadienyl)hafnium", "formula": "C13H18HfO", "spin": "singlet", "starts_relaxed": {"by the learned potential": 32, "by DFT, until clearly higher": 2}, "in_PBE0-D3(BJ)": {"bonds_to_the_centre": [{"ligand": "MeCp", "count": 1, "binds": "by 5 of its 5 possible donor atoms", "distances_Å": {"Hf–C": [2.496, 2.505, 2.515, 2.527, 2.555]}, "sum_of_those_bonds'_orders": 1.17, "ligand's_intrinsic_charge_e": -0.28}, {"ligand": "MeCp", "count": 1, "binds": "by 5 of its 5 possible donor atoms", "distances_Å": {"Hf–C": [2.501, 2.501, 2.516, 2.522, 2.544]}, "sum_of_those_bonds'_orders": 1.17, "ligand's_intrinsic_charge_e": -0.29}, {"ligand": "Me", "count": 1, "distances_Å": {"Hf–C": 2.26}, "bond_order": 0.81, "relaxed_force_constant_N_per_m": 170, "ligand's_intrinsic_charge_e": -0.39}, {"ligand": "OH", "count": 1, "distances_Å": {"Hf–O": 1.967}, "bond_order": 0.97, "relaxed_force_constant_N_per_m": 294, "ligand's_intrinsic_charge_e": -0.39}], "angles_degrees": {"C–Hf–MeCp": [104], "C–Hf–O": [97], "MeCp–Hf–MeCp": [132], "MeCp–Hf–O": [106, 109]}, "centre's_charge_e": {"intrinsic": 1.35, "Bader": 2.29}, "dipole_moment_D": 2.01, "highest_filled_level_eV": -6.46, "orbital_gap_eV": 6.12, "zero_point_energy_kJ_per_mol": 716.1, "entropy_at_298_K_J_per_mol_K": 547, "strongest_harmonic_infrared_bands_[cm⁻¹,km/mol]": [[359, 64], [526, 184], [812, 140], [826, 86], [3048, 62]], "atoms_Å": "Hf 0.000 0.000 0.000; C 1.141 -0.060 -2.254; C 1.175 1.292 -1.865; C 0.499 2.427 -2.553; C 1.968 1.367 -0.697; C 2.471 0.074 -0.409; C 1.949 -0.810 -1.367; H 0.576 -0.458 -3.083; H 0.400 3.287 -1.890; H -0.501 2.142 -2.879; H 1.075 2.740 -3.427; H 2.192 2.274 -0.154; H 3.123 -0.186 0.410; H 2.115 -1.875 -1.410; C -0.623 1.242 2.098; C -1.435 0.085 2.099; C -2.923 0.046 2.009; C -0.574 -1.025 2.232; C 0.754 -0.559 2.318; C 0.723 0.849 2.239; H -0.979 2.256 1.989; H -3.322 0.987 1.624; H -3.269 -0.763 1.363; H -3.369 -0.108 2.995; H -0.882 -2.058 2.254; H 1.635 -1.173 2.425; H 1.575 1.509 2.275; C -0.630 -2.113 -0.494; H -1.636 -2.315 -0.110; H -0.665 -2.258 -1.578; H 0.027 -2.887 -0.084; O -1.515 0.922 -0.852; H -2.356 1.123 -0.447"}}, {"species": "MeOH", "name": "methanol", "formula": "CH4O", "smiles": "CO", "spin": "singlet"}], "run_times": ["search over shapes, conformers and spins, with the learned potential OrbMol-v2, 4 runs (3 to 36 atoms): 13 to 341 s each on 4 vCPUs (AMD EPYC).", "PBE0-D3(BJ) relaxations and vibrations, in the DFT code, 2 runs (33 to 36 atoms): 439 to 785 s each on 16 vCPUs (AMD EPYC).", "single points in four functionals, with PBE0's charges and bond orders, in the DFT code, 3 runs (33 to 39 atoms): 169 to 265 s each on 16 vCPUs (AMD EPYC).", "PBE0-D3(BJ) relaxations and vibrations, in the DFT code, 2 runs (3 to 6 atoms): 7 to 16 s each on 4 vCPUs (AMD EPYC).", "single points in four functionals, with PBE0's charges and bond orders, in the DFT code, 2 runs (3 to 6 atoms): 13 to 20 s each on 4 vCPUs (AMD EPYC).", "PBE0 single points without and with spin–orbit coupling, in the DFT code, 3 runs (33 to 39 atoms): 19 to 28 s each on 16 vCPUs (AMD EPYC).", "CCSD(T) in a triple-zeta basis, and MP2 in a quadruple-zeta one, in the DFT code (36 atoms): 155 s on one H200.", "PBE0 single points without and with spin–orbit coupling, in the DFT code, 2 runs (3 to 6 atoms): 3 to 7 s each on 4 vCPUs (AMD EPYC).", "CCSD(T) in a triple-zeta basis, and MP2 in a quadruple-zeta one, in the DFT code, 2 runs (3 to 6 atoms): 3 to 5 s each on 4 vCPUs (AMD EPYC).", "CCSD(T) in a triple-zeta basis, and MP2 in a quadruple-zeta one, in the DFT code, 2 runs (33 to 39 atoms): 163 to 412 s each on one H100.", "search for the saddle point, with the learned potential OrbMol-v2 (39 atoms): 1,122 s on 4 vCPUs (Intel Xeon).", "PBE0-D3(BJ) saddle search and vibrations, in the DFT code (39 atoms): 550 s on 16 vCPUs (AMD EPYC)."]}